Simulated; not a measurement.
{"material": "amorphous C₆₃H₂₀Si₁₀N₇ at 2.733 g/cm³", "nominal_atomic_percent": {"C": 63.0, "H": 20.0, "N": 7.0, "Si": 10.0}, "how_its_cells_were_made": "Learned potentials (NEPs) cooled 6 melts of about 118 atoms (starting temperature 4000 K) at 8.8 to 35 K/ps, at the stated density. Of several coolings of each, the amorphous one of lowest energy was annealed by the learned potential PET-MAD. The amorphous ones were 6 from NEP89. VASP, in r²SCAN+rVV10 without spin, then relaxed each glass's atoms at 0 K. Springs hindered gas molecules from forming while it was hot. The density is an input. So fast a quench leaves far more dangling bonds than a real film has, and the composition may really crystallise or unmix.", "cells": 6, "density": {"method": "It's an input.", "g_per_cm3": 2.73}, "pressure": {"method": "The static pressure at that density, in r²SCAN+rVV10 by our DFT code.", "known_error": "It was within 1.5 GPa of VASP's in 19 films. It depends on the quench, and isn't a prediction of a deposited film's stress.", "caution": "Some of these results are doubtful; see the notes after them.", "gpa": 14.2, "notes_on_the_results": {"caution": ["At this density the quenched network is strongly compressed, so the values below aren't those of a film that is free of stress."]}}, "thermal_conductivity": {"method": "Calculated by the harmonic theory of Allen and Feldman, in r²SCAN+rVV10 without spin, by our plane-wave PAW DFT code. That relaxed each cell's atoms again at its volume, to 0.003 eV/Å, and found its force constants by perturbation theory, at 500 eV and the k-point (¼, ¼, ¼). They were interpolated to 4×4×4 wavevectors, with the long-ranged forces of the Born charges. Those forces are left out in cells 2, 3, 4, 5 and 6, where the filled and empty levels at that k-point, which may be a defect's, lie within 0.5 eV, and the levels there are smeared by 0.05 eV. A mode's diffusivity sums its couplings to the others by the heat flux, and we gave that sum's delta function a Gaussian's standard deviation of 2.4 to 2.6 meV, which is four spacings of the lower half of the modes. The modes have Bose–Einstein statistics, and the structure is frozen at every temperature. Anharmonicity, the long free paths of sound waves, any electrons' heat and a film's interfaces are left out.", "known_error": "It failed its check, and can read far too low. For 17 films of silicon nitride, silicon and carbon at room temperature, it gave a median 0.7 of the measured value, and 0.4 to 1.0 for eight in ten. It told them apart no better than one constant does. Hydrogenated silicon came out at a third of the measured value, and a bulk diamond-like carbon at under a tenth. Three carbon films read 0.8 to 1.5 at room temperature, and 0.4 to 0.9 at 100 K.", "numerical_tests": "In tests on ten networks' cells, more k-points moved the value at 300 K by 1% or less, and the Born charges' forces by up to 3%. Twice the atoms raised silicon's by 11%. VASP's force constants, with our own sum, agreed within about 1% in one cell.", "cautions": ["Some of these results are doubtful; see the notes after them."], "at_300_k_w_per_m_k": 1.44, "its_standard_error_over_the_cells": 0.02, "by_cell_at_300_k_w_per_m_k": {"1": 1.48, "2": 1.48, "3": 1.39, "4": 1.38, "5": 1.43, "6": 1.48}, "thermal_diffusivity_at_300_k_mm2_per_s": 0.701, "by_temperature_w_per_m_k": {"100 K": 0.417, "150 K": 0.731, "200 K": 1.01, "250 K": 1.25, "300 K": 1.44, "400 K": 1.72, "500 K": 1.9, "600 K": 2.02}, "notes_on_the_results": {"cautions": ["In every cell, halving or doubling the Gaussian changes the value at 100 K by 17 to 28%."]}}, "minimum_thermal_conductivity": {"method": "Cahill and Pohl's formula, for comparison, with the speeds of sound from Voigt's averages of VASP's r²SCAN+rVV10 elastic constants. For those a learned potential proposed how the ions follow a strain.", "known_error": "For 17 films, the value at 300 K was a median 0.75 of the measured one, and 0.55 to 1.5 for eight in ten. It told them apart no better than one constant does.", "longitudinal_and_transverse_speeds_km_per_s": [12.2, 7.01], "at_300_k_w_per_m_k": 1.9, "at_high_temperature_w_per_m_k": 4.0}, "thermodynamics": {"method": "Our harmonic sums over the same r²SCAN+rVV10 modes of our DFT code, at constant volume.", "known_error": "They weren't checked against measurements. They leave out anharmonicity, expansion, the glass transition and the configurational entropy.", "heat_capacity_j_per_g_k": {"100 K": 0.125, "150 K": 0.27, "200 K": 0.431, "250 K": 0.594, "300 K": 0.751, "400 K": 1.03, "500 K": 1.25, "600 K": 1.42}, "vibrational_entropy_at_300_k_j_per_k_and_mole_of_atoms": 5.36, "zero_point_energy_mev_per_atom": 187.0}, "vibrations": {"method": "Our sums over the same harmonic r²SCAN+rVV10 modes and Allen–Feldman diffusivities of our DFT code, with the cells pooled. A participation ratio is 1 where all atoms share a mode's energy equally.", "known_error": "They weren't checked against measurements. In four cells of various glasses, VASP's wavenumbers agreed within about 5 cm⁻¹ (root mean square). So small a cell describes the lowest band poorly, and overstates a localised mode's participation ratio.", "columns": ["per cent of the modes", "their mean diffusivity in mm²/s", "per cent of the conductivity at 300 K", "their mean participation ratio at Γ", "per cent of the infrared intensity at Γ, by the Born charges of cell 1"], "by_wavenumber_per_cm": {"0 to 200": [2.9, 1.748, 20.3, 0.25, 0.2], "200 to 400": [12.1, 0.877, 36.3, 0.33, 4.1], "400 to 600": [13.9, 0.67, 24.4, 0.41, 10.6], "600 to 800": [14.6, 0.49, 12.6, 0.39, 11.3], "800 to 1000": [13.6, 0.298, 4.4, 0.28, 27.1], "1000 to 1200": [13.9, 0.178, 1.5, 0.24, 21.5], "1200 to 1400": [14.1, 0.095, 0.5, 0.18, 8.9], "1400 to 1600": [6.0, 0.034, 0.0, 0.08, 8.9], "1600 to 1800": [2.1, 0.011, 0.0, 0.04, 4.3], "2200 to 2400": [0.1, 0.0, 0.0, 0.01, 0.6], "2400 to 2600": [0.1, 0.0, 0.0, 0.01, 0.0], "2600 to 2800": [0.1, 0.0, 0.0, 0.01, 0.0], "2800 to 3000": [0.8, 0.001, 0.0, 0.01, 0.6], "3000 to 3200": [3.8, 0.002, 0.0, 0.01, 0.8], "3200 to 3400": [1.2, 0.001, 0.0, 0.01, 1.1], "3400 to 3600": [0.5, 0.0, 0.0, 0.01, 0.0]}}, "run_times": ["r²SCAN+rVV10 relaxation, perturbation theory with a field and Allen–Feldman sums in our DFT code (119 atoms): 565 s on 16 vCPUs (AMD EPYC).", "r²SCAN+rVV10 relaxation, perturbation theory and Allen–Feldman sums in our DFT code, 5 runs (114 to 119 atoms): 386 to 457 s each on 16 vCPUs (AMD EPYC)."]}